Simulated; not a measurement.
{"fragment": "TaF", "formula": "TaF", "face": "Al₃Ta(110)", "about": "Part of a network of reactions for the thermal atomic layer deposition of Al3Ta on itself. The slab was cut from the crystal at rev-vdW-DF2's lattice (a = 3.846, c = 8.550 Å), and is 8.1 Å thick, with its lowest 57% of atoms held and Al outermost. In rev-vdW-DF2 it had the lowest surface energy of 23 endings of 9 low-index faces that aren't polar, each in its smallest cell, at chemical potentials midway between those of the film's equilibria with its two neighbouring solids. In rev-vdW-DF2's tests of this slab with Cl, CO and an adatom, a finer k-mesh than the energies' moved an energy of adsorption by up to 0.01 eV (0.7%), a wider cell (where the site was the same) by 0.01 eV (0.6%), and more held layers by 0.04 eV (2.3%), where the percentages are of those energies' mean size.", "method": "Plane-wave PAW DFT. rev-vdW-DF2 made the structures and vibrations, from starts that learned potentials proposed, and r²SCAN+rVV10, optB88-vdW and RPBE are single points on those structures. optB88-vdW is close kin to rev-vdW-DF2, so their agreement shows little, and RPBE has no dispersion, so it binds large fragments too weakly. A star marks what is adsorbed. Each fragment is alone in its cell on a clean face, where a film that grows is crowded and rough. Energies are electronic, with no zero-point energy unless they say so. The slab is Al66Ta18, with its lowest 48 atoms held, in a cell of 1.40 nm² by 25 Å, with a dipole correction. Its k-mesh is 2×2 shifted for structures and 3×3 for energies, which are extrapolated from a Gaussian smearing of 0.2 eV. Each energy had a search for lower electronic states. rev-vdW-DF2's also tested for a magnet, and the other methods have spin only where it found one. Free molecules and solids were relaxed in rev-vdW-DF2 too, in cells and meshes of their own, and each method has one cutoff for them and the slab. Atoms count as bonded within 1.22 times the sum of their covalent radii plus 0.1 Å, and hollows of different stacking aren't told apart. Wavenumbers are with the slab held still, so by the reduced mass the stretch of a bond to one of its atoms is too low, by up to about half where that atom is much the lighter.", "search": "The learned potential PET-MAD relaxed 40 starts, which were made by docking it at random sites. It then tried 16 changes to the lowest. Another learned potential relaxed 48 more starts. DFT relaxed 5 of the proposed structures.", "known_errors": ["Against 9 binding energies of H, O and small molecules on Ru, Rh and Ir, derived from measurements, the mean absolute error was 0.33 eV (29% of the mean size) in rev-vdW-DF2, 0.49 (43%) in r²SCAN+rVV10, 0.33 (29%) in optB88-vdW and 0.29 (25%) in RPBE. In rev-vdW-DF2, all of them were too strong. RPBE's error is mostly that of NH₃ and two alkanes, which it binds too weakly or not at all. In rev-vdW-DF2, 7 differences between them of over 0.2 eV (0.61 on average) were 25% off, and 100% had the right sign. So rev-vdW-DF2 missed our pass mark (0.2 eV and 25%, with differences under 50% off and 85% right in sign). Trends between faces are barely tested. No measured case had a halogen, a precursor or a large ligand, or was on Mo or a compound.", "In all 26 whole reactions that were checked against tabulated enthalpies (of metal halides, carbonyls and RuO₄), all four methods put the way from the gaseous precursor to the film too far uphill, by a mean 1.6 to 1.9 eV a molecule (47% to 57% of the mean size). Their spread doesn't show this error, and how it's shared among the steps is unknown.", "A random 75 early fragments were searched again, about three times as hard and from another seed. In rev-vdW-DF2 that found a state over 0.1 eV lower (3% of a mean formation energy) in 6 of them, by at most 0.8 eV. The larger ones among them had had about 50 to 65 starts on PET-MAD, where later ones have 112."], "formation_energy_eV": {"reaction": "Ta(solid) + HF(g) → TaF* + 0.5 H2(g)", "rev-vdW-DF2": -0.13, "r²SCAN+rVV10": -0.22, "optB88-vdW": -0.27, "RPBE": -0.24, "range": "0.14 eV, 65% of their mean size (0.14 eV without RPBE)", "signs": "agree"}, "in_rev-vdW-DF2": {"bonded": "Ta to 5 Al", "bonds_to_the_slab_Å": {"Ta1–Al(s)": [2.67, 2.75, 2.75, 2.75, 2.75]}, "own_bonds_Å": {"Ta1–F2": 1.88}, "bader_charge_e": -0.79, "bader_charges_e": {"Ta1": -0.13, "F2": -0.67}, "work_function_eV": {"clean": 4.01, "with_it": 4.46}, "largest_move_of_a_slab_atom_Å": 0.3, "wavenumbers_cm-1": "62 82 111 124 144 629", "poses_and_their_eV_above_it_on_the_structures_mesh": [["Ta to 5 Al", 0.0], ["Ta to 5 Al and 1 Ta", 0.16], ["Ta to 5 Al and 1 Ta; F to 1 Al", 0.35]], "structure_Å": "Ta1 0.00 0.00 1.32; F2 0.00 0.00 3.21; Al(s) 0.00 0.00 -1.35; Al(s) -1.33 -2.08 0.12; Al(s) 1.33 2.08 0.12; Al(s) 1.34 -2.08 0.12; Al(s) -1.34 2.08 0.12"}, "run_times": ["a search for a fragment's poses with the learned potential PET-MAD (86 atoms): 239 s on 16 vCPUs (Intel Xeon).", "relaxations with a learned potential, and not DFT (86 atoms): 4 s on one shared H100.", "rev-vdW-DF2 relaxation of a slab, 6 runs (84 to 86 atoms): 35 to 381 s each on 16 vCPUs (AMD EPYC, Intel Xeon).", "rev-vdW-DF2 single point on a slab, with a search for lower electronic states, 3 runs (84 to 86 atoms): 18 to 240 s each on 16 vCPUs (AMD EPYC).", "r²SCAN+rVV10 single point on a slab, with a search for lower electronic states, 2 runs (84 to 86 atoms): 122 to 126 s each on 16 vCPUs (AMD EPYC).", "optB88-vdW single point on a slab, with a search for lower electronic states, 2 runs (84 to 86 atoms): 29 to 69 s each on 16 vCPUs (AMD EPYC, Intel Xeon).", "RPBE single point on a slab, with a search for lower electronic states, 2 runs (84 to 86 atoms): 28 to 66 s each on 16 vCPUs (AMD EPYC, Intel Xeon).", "rev-vdW-DF2 force constants of an adsorbate by finite differences in the DFT code (86 atoms): 147 s on 16 vCPUs (AMD EPYC)."]}